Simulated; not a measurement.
{"formula": "Hf3Ge2", "space_group": "P4/mbm", "property": "optical response and colour of a metal", "method": {"name": "r²SCAN", "program": "dft", "known_error": "In our tests on 21 metals, its reflectance near 633 nm missed the measured one by 4 percentage points in the median, but by 19 to 28 in copper, TiN and AuAl₂, and in an earlier test by 38 in VN."}, "notes": ["The spectrum is that of independent particles, without local fields or spin–orbit coupling. The free electrons' damping isn't calculated, but taken as 0.1 eV. The transitions between bands are smeared by 0.1 eV, and their lifetimes, which would smooth peaks and dips, are left out.", "A reflectance is a flat surface's at normal incidence, and the colour is that of its mirror reflection in daylight. They and ε are means over polarisations. The film is free-standing and has that mean ε, and the sunlight is AM1.5G. The sphere is far smaller than the wavelength, and a value for a range is a mean over photon energy.", "The lowest plasmon is taken as the first energy at which ε₁ rises through zero with an ε₂ under 2, or under 5 if that zero is sharp. The strongest peak of energy loss can lie far higher. Over 8 eV ε₁ often grazes zero, so the plasmon can be many eV wide, and another zero could have counted. Its energy hasn't been tested against measurement."], "structure": {"cell": {"a": 7.115, "c": 3.703}, "sites": [["Hf", "2a", 0, 0, 0], ["Hf", "4h", 0.1698, 0.6698, 0.5], ["Ge", "4g", 0.3693, 0.8693, 0]], "relaxed_in": "r²SCAN", "starting_structure": "a calculated one from the Materials Project"}, "values": {"unscreened_plasma_energy_of_free_electrons_eV": 3.45, "least_unscreened_plasma_energy_over_polarisations_eV": 3.28, "polarisation_of_plasmon_and_onset": "along c", "lowest_plasmon_eV": 18.68, "interband_onset_eV": null, "reflectance_percent": {"450 nm": 45, "550 nm": 46, "633 nm": 46, "650 nm": 47}, "permittivity_at_633_nm": {"ε1": 5.5, "ε2": 15}, "interband_ε2": {"0.5 eV": 47, "0.75 eV": 36, "1 eV": 29, "1.25 eV": 18, "1.5 eV": 19, "2 eV": 15, "3 eV": 13, "5 eV": 11}, "colour_CIELAB": {"L*": 74, "a*": -1, "b*": 1, "C*": 2}, "sunlight_absorbed_by_an_opaque_piece_percent": 49, "daylight_through_a_10_nm_film_percent": 27, "width_of_hyperbolic_range_eV": 0.0, "absorption_of_a_small_sphere_in_water_um2_per_um3": {"400 to 700 nm": 13, "700 to 1350 nm": 6.2}, "mean_interband_ε2_from_800_to_2500_nm": 29}, "ground_state": {"method": "r²SCAN", "program": "dft", "energy_above_hull_meV_per_atom": 0, "magnetic_order": "none"}, "notes_on_the_results": {"notes": ["The free electrons' plasma energy is 3.45 eV (3.3 across c and 3.8 along c). The plasmon is given for light polarised along c, where the crystal conducts best. That polarisation's ε₁ first rises through zero at 1.09 eV, but with an ε₂ of 19 that is too damped to count as a plasmon. The lowest zero that is sharp, or has little loss, is the plasmon at 18.68 eV.", "For light polarised along c, the ε₂ of the transitions between bands is already over 1 at 0.3 eV, the lowest energy that is looked at, so no onset is given. A clear window, in which it stays under 1 just above the plasmon, is looked for only where the plasmon lies under 5 eV.", "At 633 nm, depending on the polarisation, it reflects 47% across c and 44% along c, a contrast of 3 points.", "The absorption of a small sphere of it in water has no strong, clear peak between 0.5 and 5 eV, but rises to 41 μm² per μm³ by 5 eV. The sphere's plasmon needs ε₁ near −3.5 and a small ε₂.", "From 6.09 eV to 6.38 eV, ε₁ is negative for one polarisation and positive for another, and that is the widest of several such stretches. But to count as hyperbolic it has to be larger in size than ε₂ in both, and no such range is 0.05 eV wide. Within that stretch it comes nearest at 6.24 eV, where ε is 0.29 + 10i across c and −1.6 + 9.0i along c."]}, "run_times": {"this_property": ["r²SCAN single point with independent-particle optics (10 atoms, 288 k-points, 85 empty bands): 30 min on 4 vCPUs (AMD EPYC)."]}}